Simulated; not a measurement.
{"fragment": "Al(CH3)3", "formula": "AlC3H9", "covered_by": "PF3*, 3 in the cell, or 3.0 a nm²", "face": "RhAl(110)", "about": "Part of a network of reactions for the thermal atomic layer deposition of RhAl on itself. The slab was cut from the crystal at rev-vdW-DF2's lattice (a = 2.990 Å), and is 6.4 Å thick, with its lowest 50% of atoms held and Al and Rh outermost. In rev-vdW-DF2 it had the lowest surface energy of 8 endings of 5 low-index faces that aren't polar, each in its smallest cell, at chemical potentials midway between those of the film's equilibria with its two neighbouring solids. In rev-vdW-DF2's tests of this slab with Cl, CO and an adatom, a finer k-mesh than the energies' moved an energy of adsorption by up to 0.04 eV (2.3%), a wider cell (where the site was the same) by 0.009 eV (0.5%), and more held layers by 0.06 eV (3.7%), where the percentages are of those energies' mean size.", "method": "Plane-wave PAW DFT in our DFT code. rev-vdW-DF2 made the structures and vibrations, from starts that learned potentials proposed, and r²SCAN+rVV10, optB88-vdW and RPBE are single points on those structures. optB88-vdW is close kin to rev-vdW-DF2, so their agreement shows little. RPBE has no dispersion, so it binds large fragments too weakly, to the slab and to each other. A star marks what is adsorbed. Energies are electronic, with no zero-point energy unless they say so. PET-MAD ran with D3 dispersion. The slab is Al32Rh32, with its lowest 32 atoms held, in a cell of 1.01 nm² by 27.5 Å, with a dipole correction. Its k-mesh is 2×2 shifted for structures and 3×3 for energies, which are extrapolated from a Gaussian smearing of 0.2 eV. Each energy had a search for lower electronic states. rev-vdW-DF2's also tested for a magnet, and the other methods have spin only where it found one. In a bond or a structure the slab's atoms are marked (s) and the layer's (l), and z is from the slab's highest atom under the layer alone. Atoms count as bonded within 1.22 times the sum of their covalent radii plus 0.1 Å, and hollows of different stacking aren't told apart. Wavenumbers are with the slab held still, so by the reduced mass the stretch of a bond to one of its atoms is too low, by up to about half where that atom is much the lighter. The layer is held still too, so the stretch of a heavy atom's bond to one of its light atoms can be several times too low. The layer's copies are spectators, and whatever the equation names is added to them. Every structure has that same count, which stay whole on the slab but are arranged anew, and its energy is taken against the layer alone, as its own search arranged it, which needn't be the lowest way. What is added can squeeze the spectators into the rest of a small cell, which can cost more than on a wide face at this coverage. Only a metal atom that is added, bare or in a complex, may bond to spectators, and not if one of its ligands is their like. Any other bond to one counts as another species, and so as another step. Whether such a layer would form, or last at a process's temperature, isn't tested here.", "the_layer_alone_in_rev-vdW-DF2": {"copies_by_their_bonds": {"P to 1 Rh": 3}}, "known_errors": ["Against 9 binding energies of H, O and small molecules on Ru, Rh and Ir, derived from measurements, the mean absolute error was 0.33 eV (29% of the mean size) in rev-vdW-DF2, 0.49 (43%) in r²SCAN+rVV10, 0.33 (29%) in optB88-vdW and 0.29 (25%) in RPBE. In rev-vdW-DF2, all of them were too strong. RPBE's error is mostly that of NH₃ and two alkanes, which it binds too weakly or not at all. In rev-vdW-DF2, 7 differences between them of over 0.2 eV (0.61 on average) were 25% off, and 100% had the right sign. So rev-vdW-DF2 missed our pass mark (0.2 eV and 25%, with differences under 50% off and 85% right in sign). Trends between faces are barely tested. No measured case had a halogen, a precursor or a large ligand, or was on Mo or a compound.", "In all 26 whole reactions that were checked against tabulated enthalpies (of metal halides, carbonyls and RuO₄), all four methods put the way from the gaseous precursor to the film too far uphill, by a mean 1.6 to 1.9 eV a molecule (47% to 57% of the mean size). Their spread doesn't show this error, and how it's shared among the steps is unknown.", "That check is of clean faces. Among spectators only two values were checked, water's binding among O on Ru and CO's barrier to burning among O on Rh (with 0.44 of a layer, against the measured 0.5), and the mean absolute error was 0.18 eV (20% of the mean size) in rev-vdW-DF2, 0.33 (37%) in r²SCAN+rVV10, 0.18 (21%) in optB88-vdW and 0.27 (30%) in RPBE. These are too few for a pass.", "A lower arrangement may exist. A fragment that is no step's reactant has seldom had such a start.", "Of 161 random states and tops on covered faces, a search twice as long from another seed found one lower by over 0.1 eV for 29 (18%), by 1.12 eV at most, and only a higher one for 25. It found one for 1 of the 2 that had none.", "In 14 random cases with no spin in the narrower cells, VASP's r²SCAN+rVV10 gave the saddles' heights over their two ends within 0.008 eV of this program's on average (1.0% of their mean size), and 0.04 eV at worst."], "search": "The learned potential PET-MAD relaxed 56 starts, and then 32 changes to the lowest. The starts brought the free molecule down onto the layer or into a hole in it, or took its poses from the clean face, so a lower form may lie behind a barrier. Some were set aside, as it broke up (3 starts). Another learned potential relaxed the lowest again. DFT relaxed 6 of the proposed structures.", "reaction": "Al(CH3)3(g) → Al(CH3)3*", "its_energy_eV": {"covered": {"rev-vdW-DF2": -1.24, "r²SCAN+rVV10": -1.56, "optB88-vdW": -1.26, "RPBE": 0.42, "range": "1.98 eV, 177% of their mean size (0.32 eV without RPBE)", "signs": "differ, but only by RPBE's"}, "clean": {"rev-vdW-DF2": -1.47, "r²SCAN+rVV10": -1.67, "optB88-vdW": -1.43, "RPBE": -0.42}}, "rise_from_the_clean_face_eV": {"rev-vdW-DF2": 0.23, "r²SCAN+rVV10": 0.11, "optB88-vdW": 0.17, "RPBE": 0.84, "range": "0.73 eV, 216% of their mean size (0.12 eV without RPBE)", "signs": "agree"}, "entrance": {"about": "A rough estimate of what it costs to get through the layer. PET-MAD pressed the molecule through the layer onto the slab and lifted it off in several ways, and DFT relaxed only the highest point of the lowest one or two, with the height of its centre held and springs that keep its bonds from stretching far, which can raise it. A point whose layer then moved by over 0.8 Å is passed over, so the easiest way in may be lower. It lay 3.8 Å from the slab. That is no saddle, it includes any rearranging of the layer, and the factor has no entropy. The layer moved by up to 0.8 Å in that relaxation, so a point further in may lie higher.", "above_the_free_molecule_eV": {"r²SCAN+rVV10": 0.07, "optB88-vdW": -0.02, "RPBE": 0.53, "signs": "too near zero to tell"}, "°C": [200, 300, 400], "log10_Boltzmann_factor": {"rev-vdW-DF2": [-1.1, -0.9, -0.8], "r²SCAN+rVV10": [-0.7, -0.6, -0.5], "optB88-vdW": [0.0, 0.0, 0.0], "RPBE": [-5.7, -4.7, -4.0], "range": [5.7, 4.7, 4.0], "range_without_RPBE": [1.1, 0.9, 0.8]}}, "in_rev-vdW-DF2": {"bonded": "Al to 2 Al and 2 Rh; C to 1 Rh", "bonded_on_the_clean_face": "Al to 2 Al and 2 Rh; C to 1 Rh", "bonds_to_the_slab_Å": {"Al1–Rh(s)": [2.56, 2.8], "Al1–Al(s)": [3.01, 3.06], "C10–Rh(s)": [2.21]}, "own_bonds_Å": {"Al1–C2": 1.99, "Al1–C6": 1.98}, "bader_charge_e": 0.4, "bader_charges_e": {"Al1": 2.08, "C2": -0.7, "C6": -0.7, "C10": -0.32}, "work_function_eV": {"the_layer_alone": 5.28, "with_it": 5.12}, "wavenumbers_cm-1": "66 90 115 123 134 151 171 198 214 221 241 253 384 558 570 609 616 642 673 706 709 1175 1177 1185 1387 1395 1398 1405 1417 1434 2908 2931 2932 2951 2996 3000 3024 3035 3070", "to_the_nearest_spectators_Å": ["H12–F(l) 2.28", "H3–F(l) 2.37", "Al1–F(l) 3.53"], "structure_Å": "Al1 0.00 0.00 2.10; C2 -1.51 0.69 3.19; H3 -2.40 1.09 2.69; H4 -1.84 -0.20 3.75; H5 -1.18 1.43 3.94; C6 1.18 -1.09 3.26; H7 1.88 -1.77 2.78; H8 0.49 -1.72 3.84; H9 1.74 -0.47 3.98; C10 1.53 2.05 2.10; H11 0.63 2.10 2.74; H12 2.28 1.40 2.57; H13 1.94 3.08 2.16; Al(s) 1.93 -1.01 -0.06; Al(s) -1.53 1.44 -0.06; Rh(s) 1.10 1.50 0.00; Rh(s) -0.63 -0.95 -0.20; F(l) 4.25 0.33 2.98; F(l) -3.15 3.30 3.12; F(l) -1.89 -2.79 3.15"}, "doubts": ["Some of these results are doubtful; see the notes after them."], "notes_on_the_results": {"doubts": ["Al(CH3)3* is 0.18 eV higher in rev-vdW-DF2 in the lowest pose found with no bond past the usual limit.", "In rev-vdW-DF2 1 of 6 starts of Al(CH3)3* didn't stay as they were. The lowest of those became Al(CH3)2* + CH3*, 0.04 eV above the given state, which may be short-lived."]}, "run_times": ["a search for a fragment's layers with the learned potential PET-MAD (96 atoms): 1,509 s on 16 vCPUs (AMD EPYC).", "anneals by molecular dynamics, and relaxations with a learned potential, and not DFT (76 atoms): 101 s on one shared H100.", "relaxations with a learned potential, and not DFT, 2 runs (76 to 89 atoms): 2 to 3 s each on one shared H100.", "rev-vdW-DF2 relaxation of a slab in our DFT code, 11 runs (76 to 89 atoms): 58 to 453 s each on 16 vCPUs (AMD EPYC, Intel Xeon).", "rev-vdW-DF2 single point on a slab in our DFT code, with a search for lower electronic states, 5 runs (76 to 89 atoms): 109 to 710 s each on 16 vCPUs (AMD EPYC, Intel Xeon).", "a search for a fragment's poses with the learned potential PET-MAD (77 atoms): 638 s on 16 vCPUs (Intel Xeon).", "a search for a fragment's poses among spectators with the learned potential PET-MAD (89 atoms): 737 s on 16 vCPUs (AMD EPYC).", "r²SCAN+rVV10 single point on a slab in our DFT code, with a search for lower electronic states, 3 runs (76 to 89 atoms): 97 to 378 s each on 16 vCPUs (AMD EPYC, Intel Xeon).", "optB88-vdW single point on a slab in our DFT code, with a search for lower electronic states, 3 runs (76 to 89 atoms): 34 to 53 s each on 16 vCPUs (AMD EPYC).", "RPBE single point on a slab in our DFT code, with a search for lower electronic states, 3 runs (76 to 89 atoms): 27 to 47 s each on 16 vCPUs (AMD EPYC, Intel Xeon).", "rev-vdW-DF2 force constants of an adsorbate by finite differences in our DFT code, 3 runs (89 atoms): 290 to 677 s each on 16 vCPUs (AMD EPYC, Intel Xeon).", "rev-vdW-DF2 relaxation with a molecule's height held in our DFT code, with the learned potential PET-MAD choosing the steps, 2 runs (89 atoms): 91 to 117 s each on 16 vCPUs (AMD EPYC)."]}